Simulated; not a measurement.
{"formula": "AgScO2", "space_group": "R-3m", "property": "Bader charges", "method": {"name": "r²SCAN, with Bader's analysis of the density", "program": "our DFT code", "known_error": "In our tests on over 100 crystals, our DFT code's and VASP's mean charges of an element differed by 0.01 e in the median, and by about 0.3 e at most, in perchlorates, where our DFT code's match a calculation with all the electrons."}, "notes": ["A Bader charge is not an oxidation state: in a salt it's usually smaller, and in an alloy it also counts how the atoms share the space.", "Our own script averages the atoms' charges, and gives any maximum of the density on a bond between two like atoms of a non-metal or metalloid to those atoms.", "The remaining notes are on the crystal's structure and ground state.", "r²SCAN puts Cu's and Ag's filled d levels too high, so such a compound's gap is typically 0.8 to 1.5 eV too narrow, and can close."], "structure": {"cell": {"a": 3.204, "c": 18.604}, "sites": [["Ag", "3a", 0, 0, 0], ["Sc", "3b", 0, 0, 0.5], ["O", "6c", 0, 0, 0.1116]], "relaxed_in": "r²SCAN", "starting_structure": "a calculated one from the Materials Project"}, "values": {"mean_charges_e": {"Ag": 0.52, "Sc": 2.09, "O": -1.31}, "mean_basin_volumes_Å3": {"Ag": 20.2, "Sc": 8.4, "O": 13.3}}, "ground_state": {"method": "r²SCAN", "program": "our DFT code", "energy_above_hull_meV_per_atom": 0, "magnetic_order": "none"}, "run_times": {"this_property": ["Our DFT code, r²SCAN single point with Bader charges (4 atoms, 722 k-points): 5 s on 4 vCPUs (Intel Xeon)."]}}